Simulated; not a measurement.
{"formula": "La", "space_group": "Fm-3m", "property": "orbital make-up of the electronic states", "method": {"name": "r²SCAN, with Löwdin's projections of the states", "program": "our DFT code", "known_error": "In our tests on 61 crystals, our DFT code and VASP agreed within 0.05 eV on a centre and 1 point on a share nine times in ten, but another choice of orbitals often changes a share by 10 to 60% of itself, and typically moves a centre by 0.1 eV, or by 0.3 for an early metal's d and 0.7 for a metal's p."}, "notes": ["Our DFT code projects the states on free atoms' orbitals, made orthogonal by Löwdin's method, and our own script averages over energy, so counts and shares are approximate.", "A shell's centre is the mean energy of the middle 80% of its filled states, over all its element's atoms, and its marks are the means around their 10% and 90% points. Its count includes its share of the bonds, so a formally empty shell has one too.", "Energies are from the Fermi level, and states are counted down to −12 eV, or −17 for La 5d. A shell may have gaps between its marks, so its centre is a mean and needn't be a level. Weight in a distant band can pull a mark far out, and the centre too.", "Densities of states are of both spins, and are converged to about 5%, except beside narrow peaks and in dips. Those at the Fermi level are averaged over about 0.1 eV, so beside a steep edge they take in its tail.", "The rest of the states lies in shells that aren't named, such as most elements' outer s, or in no orbital, as between the atoms. Most metals' empty p shells aren't projected on, so their neighbours' counts and shares take in part of that weight.", "The d shell of La is wide enough to take in part of the neighbours' states, so its weight in the filled states and at the Fermi level can be too high.", "The f shell of La is empty in the free atom, so its count is mixed in from other states, and its weight in the filled states and at the Fermi level depends much on the projection.", "The remaining notes are on the crystal's structure and ground state.", "A real form can lie above another if it is made at high pressure or temperature. DFT can also misrank two forms, as r²SCAN puts rutile above anatase, and hcp Co above bcc."], "values": {"filled_shells": {"La 5d": {"electrons_per_atom": 2.3, "centre_eV": -0.87, "lower_mark_eV": -1.6, "upper_mark_eV": -0.1}, "La 4f": {"electrons_per_atom": 0.1, "centre_eV": -0.55, "lower_mark_eV": -1.2, "upper_mark_eV": -0.1}}, "states_at_the_fermi_level_per_eV_per_atom": 1.97, "mean_states_per_eV_per_atom_in_ranges_from_the_fermi_level": {"−1.5 to 0 eV": 1.65, "−0.3 to 0 eV": 1.67, "0 to 0.3 eV": 1.73, "0 to 1.5 eV": 1.67}, "shares_at_the_fermi_level_percent": {"La 5d": 83, "La 4f": 9, "the rest": 8}, "states_at_the_fermi_level_per_eV_per_atom_of_its_element": {"La 5d": 1.64, "La 4f": 0.17}}, "structure": {"cell": {"a": 5.286}, "sites": [["La", "4a", 0, 0, 0]], "relaxed_in": "r²SCAN", "starting_structure": "a measured one from the Crystallography Open Database"}, "ground_state": {"method": "r²SCAN", "program": "our DFT code", "energy_above_hull_meV_per_atom": 12, "magnetic_order": "none"}, "notes_on_the_results": {"notes": ["Within 1.5 eV of the Fermi level the density of states, per eV and atom and averaged over about 0.1 eV, is highest (2.10) at −1.10 eV. It stays above half of that from −1.68 to −0.38 eV. Within 1.5 eV of the Fermi level it is lowest (1.05) at −0.35 eV.", "The remaining notes are on the crystal's structure and ground state.", "Another structure of this formula, a measured one (COD 9008525) in space group P6_3/mmc, lies 11 meV per atom below the crystal."]}, "run_times": {"this_property": ["Our DFT code, r²SCAN single point with density of states (1 atom, 12×12×12 k-mesh, 21×21×21 k-mesh for the density of states): 5 s on 4 vCPUs (AMD EPYC)."]}}